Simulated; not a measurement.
{"formula": "Ti4SiN3", "space_group": "P6_3/mmc", "property": "surface energy and work function", "of": {"face": "(1 0 -1 0)", "termination": "Si (out of Ti2SiN2), with 2 Ti (out of Ti4N2) at 0.86 Å, 2 N (out of Ti2SiN2) at 1.73 Å, Ti2Si (out of Ti2SiN2) at 2.59 Å, Ti2N2 (out of Ti4N2) at 3.45 Å, Ti2N2 (out of Ti2SiN2) at 4.32 Å and Ti2SiN2 at 5.18 Å beneath it as cut"}, "method": {"name": "r²SCAN on a slab", "program": "dft", "known_error": "In our r²SCAN tests, work functions were 0.2 eV too low on average and up to 0.7 (37 faces of 16 crystals), and five elements' mean surface energies within 21% of measurement; compounds' are untested."}, "notes": ["The surface stress is rough: in our test on one face of a metal, it went from 0.8 to 1.9 N/m with the mesh and the thickness.", "The cut isn't flat, but goes round some atoms.", "The cut breaks 41.6 Ti–Ti (2.93 to 3.03 Å), 17.8 Ti–N (2.08 to 2.13 Å) and 5.9 Ti–Si (2.66 Å) bonds per nm², for the two new faces together.", "The slab is bare and stoichiometric. A learned potential (PET-OMat) chose its cut and starting positions, from which r²SCAN relaxed it. A reconstruction may have been missed, and no other thickness was tried."], "structure": {"cell": {"a": 2.99, "c": 22.506}, "sites": [["Ti", "4e", 0, 0, 0.1604], ["Ti", "4f", "1/3", "2/3", 0.0552], ["Si", "2c", "1/3", "2/3", 0.25], ["N", "2a", 0, 0, 0], ["N", "4f", "1/3", "2/3", 0.6088]], "relaxed_in": "r²SCAN", "starting_structure": "a calculated one from the Open Quantum Materials Database", "slab": {"atoms": 64, "thickness_A": 10.4, "surface_cell": {"a": 2.99, "b": 22.51, "gamma": 90.0}}}, "values": {"surface_energy_J_per_m2": 1.65, "work_function_eV": 3.22, "tensile_surface_stress_averaged_over_directions_N_per_m": 2.3, "outer_atoms_move_out_from_slab_middle_A": {"Si": -0.2}}, "ground_state": {"method": "r²SCAN", "program": "dft", "energy_above_hull_meV_per_atom": 32, "magnetic_order": "none"}, "run_times": {"this_property": ["The learned potential PET-OMat, first guess at the structure, which DFT may not use (16 atoms): 8 s on 4 vCPUs (Intel Xeon).", "The learned potential PET-OMat, screening and relaxations of candidate slabs, 4 runs: from 35 s (at most 112 atoms, 1 face) to 2.1 min (at most 200 atoms, 4 faces) on 16 vCPUs (AMD EPYC), summing to 5.3 min.", "r²SCAN relaxation in a fixed cell (64 atoms, 26 k-points, cell with vacuum, 6 steps): 6 s on one H100 GPU.", "r²SCAN relaxation in a fixed cell (16 atoms, 169 k-points, cell with vacuum, 4 steps): 22 s on 4 vCPUs (AMD EPYC 9R45).", "r²SCAN relaxation in a fixed cell (64 atoms, 26 k-points, cell with vacuum, 6 steps): 3.1 min on 16 vCPUs (AMD EPYC).", "r²SCAN single point (64 atoms, 57 k-points, cell with vacuum): 4 s on one H100 GPU.", "r²SCAN single point, 4 runs (16 atoms): from 29 s (1,083 k-points) to 2.5 min (1,482 k-points) on 4 vCPUs, summing to 4.9 min.", "r²SCAN single point (64 atoms, 57 k-points, cell with vacuum): 5.8 min on 16 vCPUs (Intel Xeon).", "Together these used 4.2 vCPU-hours and 10 s of an H100.", "These runs were for 3 cuts of its faces together."]}}